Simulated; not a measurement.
{"formula": "SiO2", "space_group": "Fm-3m", "property": "orbital make-up of the electronic states", "method": {"name": "r²SCAN, with Löwdin's projections of the states", "program": "our DFT code", "known_error": "In our tests on 61 crystals, our DFT code and VASP agreed within 0.05 eV on a centre and 1 point on a share nine times in ten, but another choice of orbitals often changes a share by 10 to 60% of itself, and typically moves a centre by 0.1 eV, or by 0.3 for an early metal's d and 0.7 for a metal's p."}, "notes": ["Our DFT code projects the states on free atoms' orbitals, made orthogonal by Löwdin's method, and our own script averages over energy, so counts and shares are approximate.", "A shell's centre is the mean energy of the middle 80% of its filled states, over all its element's atoms, and its marks are the means around their 10% and 90% points. Its count includes its share of the bonds, so a formally empty shell has one too.", "What a shell has below the lowest energy that is counted, as in the 2s bands of N, O and F, is left out, so its count can be short.", "Energies are from the valence-band top, and states are counted down to −12 eV. A shell may have gaps between its marks, so its centre is a mean and needn't be a level. Weight in a distant band can pull a mark far out, and the centre too.", "The shares of the highest filled and the lowest empty state are means over any states that are degenerate with them. Those within 0.3 eV can differ, since a flatter band nearby can outweigh that state.", "The remaining notes are on the crystal's structure and ground state.", "The gap in r²SCAN is typically 20 to 30% too narrow, by our tests."], "caution": "Some of these results are doubtful; see the notes after them.", "values": {"filled_shells": {"Si 3p": {"electrons_per_atom": 0.9, "centre_eV": -4.7, "lower_mark_eV": -7.0, "upper_mark_eV": -1.8}, "O 2p": {"electrons_per_atom": 5.2, "centre_eV": -2.83, "lower_mark_eV": -6.9, "upper_mark_eV": -0.5}}, "shares_within_0.3_eV_of_the_valence_band_top_percent": {"O 2p": 99, "the rest": 1}, "shares_within_0.3_eV_of_the_conduction_band_bottom_percent": {"Si 3p": 8, "O 2p": 5, "the rest": 87}, "shares_of_the_highest_filled_state_percent": {"O 2p": 100}, "shares_of_the_lowest_empty_state_percent": {"O 2p": 4, "Si 3p": 1, "the rest": 95}}, "structure": {"cell": {"a": 13.583}, "sites": [["Si", "8c", 0.25, 0.25, 0.25], ["Si", "32f", 0.1142, 0.1142, 0.1142], ["O", "32f", 0.1819, 0.1819, 0.1819], ["O", "48h", 0, 0.1375, 0.1375]], "relaxed_in": "r²SCAN", "starting_structure": "a calculated one from the Alexandria database"}, "ground_state": {"method": "r²SCAN", "program": "our DFT code", "energy_above_hull_meV_per_atom": 25, "magnetic_order": "none"}, "notes_on_the_results": {"notes": ["The rest of the states lies in shells that aren't named, such as most elements' outer s, or in no orbital, as between the atoms. At the conduction-band bottom it is so large that the named shells are a poor description.", "The remaining notes are on the crystal's structure and ground state.", "The crystal lies 25 meV per atom above another structure of this formula, a measured one (COD 9005017) in space group P3_221."]}, "run_times": {"this_property": ["Our DFT code, r²SCAN single point with density of states (30 atoms, 4×4×4 k-mesh, 7×7×7 k-mesh for the density of states): 34 s on 16 vCPUs (Intel Xeon)."]}}